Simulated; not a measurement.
{"material": "amorphous Hf₄₆La₃₉Ta₁₅ oxide", "family": "optical oxide films and glasses", "design": {"base": "Hf", "second": "Ta", "second_percent": 15, "third": "La", "third_percent": 39, "fourth": null, "fourth_percent": 0}, "nominal_atomic_percent": {"Hf": 15.97, "La": 13.54, "O": 65.28, "Ta": 5.21}, "method": "One cell of this glass, which learned potentials quenched from the melt and DFT then relaxed. One cell's values scatter about the glass's. Springs kept the hot anions from pairing. So fast a quench leaves more disorder than a real glass has, and the composition may really crystallise or unmix. VASP then calculated the cells in r²SCAN+rVV10 at one k-point, without spin. A cell counts as relaxed if no force is over 0.15 eV/Å. A learned potential proposes how the ions follow a strain or a field, and directions in which it slides are pinned. That can leave one cell's modulus a fifth too high. The moduli are Voigt's averages, an upper bound. Neighbours are counted within 1.32 times the cation's usual distance to its three nearest anions, and their means are over the cations. The mean bond length averages each kind of bond's median. The formation energy is from the elements' crystals and molecules, whose runs had their own cutoff and k-meshes, with no correction. The electrons' responses are plain r²SCAN's. The spectrum is of independent electrons on a finer mesh, with the empty bands raised by HSE06's shift. Tauc's line is fitted where α is 30,000 to 200,000 per cm, and no gap is given where it ends well below the cells' lowest transitions. The index is at 633 nm, from ε∞ in a finite field, with that spectrum's dispersion.", "check_against_measurements": {"summary": "Against measurements on dense films and bulk glasses of oxides and oxynitrides, this method's mean error, and its root-mean-square error in a change, were: density 1% low and 5% (45 cases); Young's modulus 18% low and 21% (29 cases); index 1% high and 3% (34 cases); dielectric constant κ 3% low and 37% (76 cases); Tauc gap 13% low and 23% (31 cases, and 1 with no value). Over amorphous materials of all sorts, they were 1% high and 2% for 50 bond lengths, and 1% high and 13% for 53 coordination numbers. No formation energy or thermal conductivity was compared.", "properties": {"density": {"bar": "met", "least_change_taken_as_resolved": "12%"}, "Young's modulus": {"bar": "missed, with an error in a change of 21% (23% among films), against a bar of 11% and 64% for predicting no change", "least_change_taken_as_resolved": "26%"}, "refractive index": {"bar": "missed, with an error in a change of 4.1% among films, against a bar of 3.5% and 19% for predicting no change", "least_change_taken_as_resolved": "7%"}, "dielectric constant κ": {"bar": "missed, with an error in a change of 37% (45% among films), against a bar of 15% and 90% for predicting no change", "least_change_taken_as_resolved": "57%"}, "Tauc gap": {"bar": "missed, with an error in a change of 23%, against a bar of 9% and 39% for predicting no change", "least_change_taken_as_resolved": "26%"}, "mean bond length": {"bar": "missed, with an error in a change of 2.7% among films, against a bar of 2% and 22% for predicting no change", "least_change_taken_as_resolved": "4%"}, "mean coordination number": {"bar": "missed, with an error in a change of 13% (15% among films), against a bar of 10% and 69% for predicting no change", "least_change_taken_as_resolved": "17%"}}}, "known_limit": "In the comparison with measurements, five of nine films with much La or Zr had a calculated κ of 1.6 to 1.8 times the measured one, though two of LaLuO₃ had a third too little. So a rise in κ that comes from adding either may not be real.", "atoms_in_the_cell": {"Hf": 16, "La": 13, "O": 64, "Ta": 5}, "density_g_per_cm3": 8.256, "youngs_modulus_gpa": 116.989, "mean_coordination": 6.853, "mean_bond_length_angstrom": 2.282, "formation_energy_ev_per_atom": -3.697, "static_dielectric_constant": 27.971, "refractive_index": 2.103, "tauc_gap_ev": 5.128, "bulk_modulus_gpa": 118.18, "shear_modulus_gpa": 43.816, "electronic_dielectric_constant": 4.285, "hse06_gap_between_levels_at_gamma_ev": 4.793, "failures": [], "structure_from_the_learned_potential": {"cubic_cell_side_angstrom": 11.061, "positions_angstrom": {"Hf": [[8.517, 9.264, 6.282], [6.837, 9.278, 3.733], [11.048, 10.195, 3.829], [3.639, 9.187, 8.274], [5.403, 3.682, 8.624], [5.475, 0.391, 9.757], [6.399, 8.94, 0.493], [3.819, 4.028, 5.647], [1.47, 7.579, 2.228], [3.505, 9.262, 4.279], [10.924, 10.561, 7.752], [3.802, 6.804, 10.621], [2.439, 5.307, 8.333], [2.754, 9.848, 0.704], [0.688, 7.886, 9.636], [1.3, 1.688, 1.696]], "La": [[5.961, 7.061, 6.465], [8.972, 1.683, 3.836], [5.065, 6.23, 2.693], [5.521, 1.243, 2.386], [1.305, 7.678, 5.986], [8.993, 6.507, 3.176], [8.563, 2.013, 8.749], [2.047, 1.843, 9.156], [9.529, 10.58, 0.03], [7.947, 6.542, 9.56], [5.464, 0.818, 6.171], [10.871, 4.654, 10.751], [10.291, 4.58, 6.93]], "O": [[8.141, 8.703, 10.864], [5.203, 8.036, 4.163], [5.472, 9.417, 9.436], [6.911, 3.535, 10.086], [6.626, 1.974, 4.455], [7.95, 5.451, 6.088], [0.952, 3.202, 5.339], [8.609, 2.893, 6.112], [8.96, 10.955, 7.341], [6.148, 5.459, 8.219], [2.81, 5.617, 6.332], [5.758, 7.031, 11.045], [3.485, 5.365, 1.182], [1.701, 0.407, 0.17], [1.794, 10.189, 5.094], [9.236, 4.488, 8.851], [5.607, 3.691, 1.363], [7.39, 0.384, 10.359], [10.217, 6.765, 10.225], [9.3, 2.742, 11.048], [4.913, 10.636, 3.92], [7.696, 1.999, 1.9], [6.679, 9.915, 5.761], [10.401, 9.374, 9.288], [3.389, 2.182, 1.807], [7.84, 7.928, 7.593], [10.933, 8.209, 3.325], [10.669, 0.957, 9.207], [8.484, 5.188, 0.984], [2.832, 8.698, 10.113], [3.804, 7.059, 8.499], [6.864, 10.292, 1.991], [2.118, 9.677, 2.628], [3.993, 4.75, 9.876], [0.103, 3.137, 2.666], [1.823, 6.178, 10.217], [0.855, 8.614, 0.573], [3.46, 1.988, 5.436], [7.994, 4.289, 3.604], [10.976, 5.639, 4.78], [0.969, 3.914, 8.618], [3.844, 8.861, 6.293], [1.839, 1.099, 3.48], [1.784, 3.192, 0.229], [6.975, 7.735, 2.259], [1.557, 9.164, 7.98], [10.549, 9.183, 6.09], [0.73, 6.516, 7.867], [1.365, 0.85, 7.18], [4.628, 10.656, 0.526], [2.588, 7.406, 3.921], [3.894, 0.153, 8.346], [2.824, 4.401, 3.801], [3.517, 7.91, 1.37], [10.702, 0.325, 2.171], [3.485, 3.558, 7.71], [4.4, 2.254, 10.232], [5.67, 3.365, 6.51], [0.637, 5.716, 2.197], [8.889, 10.24, 4.086], [10.786, 0.788, 5.071], [6.204, 1.663, 8.29], [5.422, 5.11, 4.803], [7.962, 7.834, 4.761]], "Ta": [[3.812, 3.585, 0.57], [1.594, 1.339, 5.336], [0.968, 4.479, 3.701], [7.198, 3.966, 5.305], [7.727, 3.492, 0.724]]}}, "structure_relaxed_by_dft": {"cubic_cell_side_angstrom": 10.985, "positions_angstrom": {"Hf": [[8.454, 9.202, 6.288], [6.825, 9.23, 3.701], [0.082, 10.124, 3.794], [3.608, 9.124, 8.201], [5.377, 3.653, 8.586], [5.429, 0.396, 9.713], [6.337, 8.879, 0.494], [3.796, 3.994, 5.598], [1.465, 7.485, 2.198], [3.517, 9.157, 4.228], [10.856, 10.529, 7.661], [3.774, 6.783, 10.546], [2.422, 5.273, 8.274], [2.706, 9.787, 0.71], [0.667, 7.849, 9.539], [1.239, 1.691, 1.677]], "La": [[5.918, 7.033, 6.391], [8.929, 1.598, 3.789], [5.078, 6.148, 2.644], [5.461, 1.23, 2.362], [1.283, 7.612, 5.909], [8.926, 6.419, 3.244], [8.51, 2.029, 8.744], [2.02, 1.85, 9.109], [9.455, 10.485, 0.054], [7.845, 6.443, 9.55], [5.443, 0.805, 6.153], [10.764, 4.646, 10.698], [10.197, 4.557, 6.865]], "O": [[8.075, 8.634, 10.779], [5.197, 7.951, 4.126], [5.419, 9.323, 9.425], [6.845, 3.601, 10.118], [6.587, 1.955, 4.412], [8.012, 5.412, 5.786], [0.992, 3.178, 5.317], [8.57, 2.872, 5.998], [8.875, 10.919, 7.307], [6.121, 5.403, 8.099], [2.799, 5.584, 6.281], [5.728, 6.935, 0.02], [3.396, 5.382, 1.19], [1.651, 0.414, 0.161], [1.835, 10.097, 5.092], [9.139, 4.442, 8.779], [5.527, 3.727, 1.427], [7.34, 0.378, 10.277], [10.124, 6.744, 10.107], [9.235, 2.772, 0.073], [4.917, 10.538, 3.884], [7.614, 1.923, 1.858], [6.607, 9.819, 5.768], [10.333, 9.354, 9.201], [3.309, 2.179, 1.841], [7.8, 7.826, 7.56], [10.894, 8.128, 3.356], [10.627, 1.006, 9.118], [8.484, 5.247, 0.971], [2.797, 8.662, 10.039], [3.797, 7.014, 8.433], [6.848, 10.237, 1.946], [2.062, 9.582, 2.632], [3.962, 4.719, 9.828], [0.058, 3.099, 2.699], [1.81, 6.159, 10.15], [0.83, 8.56, 0.572], [3.478, 1.956, 5.318], [7.77, 4.216, 3.354], [10.918, 5.614, 4.771], [0.955, 3.89, 8.559], [3.846, 8.771, 6.235], [1.74, 0.981, 3.438], [1.744, 3.199, 0.248], [6.957, 7.691, 2.252], [1.552, 9.112, 7.906], [10.476, 9.129, 6.043], [0.718, 6.476, 7.806], [1.433, 0.83, 7.138], [4.579, 10.604, 0.546], [2.594, 7.304, 3.871], [3.918, 0.158, 8.262], [2.835, 4.362, 3.749], [3.526, 7.91, 1.367], [10.587, 0.316, 2.145], [3.474, 3.516, 7.66], [4.374, 2.238, 10.215], [5.655, 3.333, 6.446], [0.585, 5.65, 2.167], [8.806, 10.191, 4.059], [10.73, 0.736, 5.104], [6.172, 1.69, 8.266], [5.387, 5.065, 4.757], [7.931, 7.815, 4.755]], "Ta": [[3.745, 3.587, 0.599], [1.619, 1.314, 5.305], [0.974, 4.446, 3.688], [7.122, 3.895, 5.165], [7.659, 3.542, 0.853]]}}, "run_times": ["melt and quench on the learned potential PET-MAD-S 1.6 (with VASP's single points, to correct its pressure), 6 runs (98 to 103 atoms): 4,808 to 5,648 s each on 4 vCPUs (Intel Xeon).", "r²SCAN+rVV10 relaxation in VASP, 6 runs (98 to 103 atoms): 668 to 6,253 s each on 16 vCPUs (AMD EPYC).", "r²SCAN response to a field in VASP, 4 runs (98 to 101 atoms): 3,269 to 5,103 s each on 16 vCPUs (AMD EPYC).", "r²SCAN+rVV10 force constants in VASP, 4 runs (98 to 101 atoms): 1,169 to 1,906 s each on 16 vCPUs (AMD EPYC, Intel Xeon).", "r²SCAN+rVV10 elastic constants in VASP, 6 runs (98 to 103 atoms): 1,565 to 2,874 s each on 16 vCPUs (AMD EPYC, Intel Xeon).", "HSE06 levels in VASP, 4 runs (98 to 101 atoms): 478 to 561 s each on 16 vCPUs (AMD EPYC).", "r²SCAN optical spectrum in VASP, 4 runs (98 to 101 atoms): 991 to 1,657 s each on 16 vCPUs (AMD EPYC, Intel Xeon).", "r²SCAN response to a field in VASP (again, by damped steps, as the Born charges had missed their sum rule) (98 atoms): 5,458 s on 16 vCPUs (AMD EPYC)."]}